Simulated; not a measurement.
{"formula": "Na3ThF7", "space_group": "Cm", "property": "orbital make-up of the electronic states", "method": {"name": "r²SCAN, with Löwdin's projections of the states", "program": "our DFT code", "known_error": "In our tests on 61 crystals, our DFT code and VASP agreed within 0.05 eV on a centre and 1 point on a share nine times in ten, but another choice of orbitals often changes a share by 10 to 60% of itself, and typically moves a centre by 0.1 eV, or by 0.3 for an early metal's d and 0.7 for a metal's p."}, "notes": ["Our DFT code projects the states on free atoms' orbitals, made orthogonal by Löwdin's method, and our own script averages over energy, so counts and shares are approximate.", "A shell's centre is the mean energy of the middle 80% of its filled states, over all its element's atoms, and its marks are the means around their 10% and 90% points. Its count includes its share of the bonds, so a formally empty shell has one too.", "What a shell has below the lowest energy that is counted, as in the 2s bands of N, O and F, is left out, so its count can be short.", "Energies are from the valence-band top, and states are counted down to −12 eV. A shell may have gaps between its marks, so its centre is a mean and needn't be a level. Weight in a distant band can pull a mark far out, and the centre too.", "The shares of the highest filled and the lowest empty state are means over any states that are degenerate with them. Those within 0.3 eV can differ, since a flatter band nearby can outweigh that state.", "In reality the 5f states of Th are much changed by spin–orbit coupling and by correlation, which are left out, so their figures are only a rough guide.", "The d shell of Th is wide enough to take in part of the neighbours' states, so its weight in the filled states can be too high.", "The f shell of Th is empty in the free atom, so its count is mixed in from other states, and its weight in the filled states depends much on the projection.", "r²SCAN puts the empty f levels of Th too low, so their share of the lowest empty states can be too high.", "These states are calculated without spin–orbit coupling, which would split Th 5f and Th 6d.", "The remaining notes are on the crystal's structure and ground state.", "The gap of a halide in r²SCAN is typically 25 to 35% too narrow, by our tests.", "With spin–orbit coupling a gap in r²SCAN is usually too narrow, so it needn't be nearer the real one than the gap without."], "caution": "Some of these results are doubtful; see the notes after them.", "structure": {"cell": {"a": 7.803, "b": 8.113, "c": 6.615, "beta": 125.07}, "sites": [["Na", "2a", 0, 0, 0], ["Na", "4b", 0.0295, 0.2731, 0.59], ["Th", "2a", 0.4825, 0, 0.0534], ["F", "2a", 0.1254, 0, 0.7636], ["F", "2a", 0.3569, 0, 0.2942], ["F", "2a", 0.669, 0, 0.8839], ["F", "4b", 0.1836, 0.3083, 0.3421], ["F", "4b", 0.3986, 0.2427, 0.8402]], "relaxed_in": "r²SCAN", "starting_structure": "a calculated one from the Alexandria database"}, "values": {"filled_shells": {"Th 6d": {"electrons_per_atom": 1.1, "centre_eV": -2.07, "lower_mark_eV": -2.4, "upper_mark_eV": -1.4}, "Th 5f": {"electrons_per_atom": 0.6, "centre_eV": -1.19, "lower_mark_eV": -1.9, "upper_mark_eV": -0.3}, "F 2p": {"electrons_per_atom": 5.6, "centre_eV": -1.16, "lower_mark_eV": -2.2, "upper_mark_eV": -0.3}}, "shares_within_0.3_eV_of_the_valence_band_top_percent": {"F 2p": 94, "Th 5f": 1, "the rest": 4}, "shares_within_0.3_eV_of_the_conduction_band_bottom_percent": {"Th 5f": 22, "Th 6d": 3, "F 2p": 2, "the rest": 73}, "shares_of_the_highest_filled_state_percent": {"F 2p": 91, "Th 5f": 2, "the rest": 7}, "shares_of_the_lowest_empty_state_percent": {"Th 5f": 16, "Th 6d": 2, "F 2p": 1, "the rest": 81}}, "ground_state": {"method": "r²SCAN", "program": "our DFT code", "energy_above_hull_meV_per_atom": 59, "magnetic_order": "none"}, "notes_on_the_results": {"notes": ["The rest of the states lies in shells that aren't named, such as most elements' outer s, or in no orbital, as between the atoms. At the conduction-band bottom it is so large that the named shells are a poor description. Most metals' empty p shells aren't projected on, so their neighbours' counts and shares take in part of that weight.", "The remaining notes are on the crystal's structure and ground state.", "Another structure of this formula, one built by analogy with a form of Na₃CeF₇, in space group Cm too, with much the same sites, lies 6 meV per atom below the crystal."]}, "run_times": {"this_property": ["Our DFT code, r²SCAN single point with density of states (11 atoms, 5×5×5 k-mesh, 1,210-point k-mesh for the density of states): 70 s on 16 vCPUs (Intel Xeon)."]}}